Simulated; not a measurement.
{"series": "on several surfaces: Zr(NMe₂)₄ binds at X–H and loses NMe₂ as HNMe₂", "what_changes": "the surface", "about": "These values are gathered from the members' own records, and the series may have further members that aren't given here. A pair of members is compared in the methods that have both. The methods disagree on it if two put it in opposite orders, each by more than any stated margin, and it's otherwise too close to tell if one is within that margin. Signs are counted likewise. A percentage is null where the mean size is within the margin. Agreement between methods doesn't show that they're right.", "quantities": [{"quantity": "the barrier from the lowest earlier minimum on the surface to the saddle, in eV", "methods_and_checks": [{"for": ["Ge(100)-(2×1), with one H on each dimer atom", "Si(100)-(2×1), with one H on each dimer atom", "Si₀.₅Ge₀.₅(100)-(2×1), with one H on each dimer atom"], "about": "Plane-wave PAW DFT on slabs in the DFT code, with no zero-point terms. A learned potential proposed the structures, r²SCAN+rVV10 converged them, and any other method is a single point on those. This sort of step hasn't been checked against measurements. Where 17 of our saddles' energies from the gas were set against experiments, mostly for small molecules on silicon and metals, r²SCAN+rVV10 was off by 0.38 eV on average (70% of their mean size), and too low in 16. On the same structures the error was 0.30 eV (55%) in rev-vdW-DF2, 0.28 eV (51%) in RPBE. RPBE has no dispersion term, so can put a state that dispersion binds, as it does a large adsorbed molecule, far too high. The methods' agreement is therefore also counted without it."}, {"for": ["Ge(100)-(2×1), with one OH and one H on each dimer, and every OH on the same side of the row"], "about": "Plane-wave PAW DFT on slabs in the DFT code, with no zero-point terms. A learned potential proposed the structures, r²SCAN+rVV10 converged them, and any other method is a single point on those. This sort of step missed our check against measurements. Against 4 measured apparent activation energies, of silanes with silica's OH and of water with Al–CH₃, with zero-point terms added, r²SCAN+rVV10 was off by 0.27 eV on average (31% of their mean size), and too low in 2. On the same structures the error was 0.26 eV (30%) in HSE06-D3(BJ), 0.28 eV (33%) in rev-vdW-DF2, 0.48 eV (56%) in RPBE. Of 5 differences over 0.3 eV between those cases, r²SCAN+rVV10 had the right sign in 3, and was off by 0.45 eV (55%) on average. One reference was measured in supercritical CO₂, and one is our slope through two measured rates. No barrier of a metal precursor, or on a nitride, was checked. As a rough test of energies, one molecule's ligand exchanges in r²SCAN+rVV10 released this share of a whole cycle's measured heat, which includes the film's condensation: 72% for Al₂O₃. RPBE has no dispersion term, so can put a state that dispersion binds, as it does a large adsorbed molecule, far too high. The methods' agreement is therefore also counted without it. A value “on a cluster” is a hybrid's on the slab, corrected to the named method on a cluster that is cut from it, and so isn't independent of that hybrid's."}, {"for": ["TiN(111), with a full layer of NH in the places of the next N", "amorphous HfO₂ with 6.7 OH per nm²", "amorphous Ta₂O₅ with 4.7 OH per nm²", "chlorinated α-Al₂O₃(0001), with 5.1 terminal Cl and 5.1 bridging OH per nm²", "hydroxylated anatase TiO₂(001), with 4.7 terminal OH per nm²", "hydroxylated bixbyite In₂O₃(111), with 3.4 bridging OH per nm²", "hydroxylated hexagonal La₂O₃(0001), with 10.0 OH per nm²", "hydroxylated monoclinic HfO₂(-111), with 2.3 terminal OH and 2.3 bridging OH per nm²", "hydroxylated monoclinic HfO₂(-111), with 2.3 terminal OH, 2.3 bridging OH and 2.3 H₂O per nm²", "hydroxylated monoclinic ZrO₂(-111), with 2.3 terminal OH, 2.3 bridging OH and 2.3 H₂O per nm²", "hydroxylated monoclinic ZrO₂(-111), with 4.5 bridging OH per nm²", "hydroxylated monoclinic ZrO₂(001), with 7.5 bridging OH per nm²", "hydroxylated wurtzite ZnO(0001), with 5.6 bridging OH per nm²", "hydroxylated wurtzite ZnO(10-10), with 3.0 terminal OH, 3.0 bridging OH and 3.0 H₂O per nm²", "hydroxylated α-Al₂O₃(0001), with 15.3 bridging OH per nm²", "hydroxylated β-Ga₂O₃(010), with 5.8 terminal OH and 5.8 bridging OH per nm²", "α-cristobalite SiO₂(101) with 4.9 NH₂ per nm²", "α-cristobalite SiO₂(101) with 4.9 single silanols per nm²", "β-Si₃N₄(0001) with 6.0 NH₂ and 6.0 NH per nm²"], "about": "Plane-wave PAW DFT on slabs in the DFT code, with no zero-point terms. A learned potential proposed the structures, r²SCAN+rVV10 converged them, and any other method is a single point on those. This sort of step missed our check against measurements. Against 4 measured apparent activation energies, of silanes with silica's OH and of water with Al–CH₃, with zero-point terms added, r²SCAN+rVV10 was off by 0.27 eV on average (31% of their mean size), and too low in 2. On the same structures the error was 0.26 eV (30%) in HSE06-D3(BJ), 0.28 eV (33%) in rev-vdW-DF2, 0.48 eV (56%) in RPBE. Of 5 differences over 0.3 eV between those cases, r²SCAN+rVV10 had the right sign in 3, and was off by 0.45 eV (55%) on average. One reference was measured in supercritical CO₂, and one is our slope through two measured rates. No barrier of a metal precursor, or on a nitride, was checked. As a rough test of energies, one molecule's ligand exchanges in r²SCAN+rVV10 released this share of a whole cycle's measured heat, which includes the film's condensation: 72% for Al₂O₃. RPBE has no dispersion term, so can put a state that dispersion binds, as it does a large adsorbed molecule, far too high. The methods' agreement is therefore also counted without it."}], "members": [{"member": "Ge(100)-(2×1), with one H on each dimer atom", "r²SCAN+rVV10": 0.24, "HSE06-D3(BJ)": 0.32, "rev-vdW-DF2": 0.17, "RPBE": 0.08, "ωB97M-V": 0.51}, {"member": "Ge(100)-(2×1), with one OH and one H on each dimer, and every OH on the same side of the row", "note": "A path with no barrier was found."}, {"member": "Si(100)-(2×1), with one H on each dimer atom", "r²SCAN+rVV10": 0.48, "HSE06-D3(BJ)": 0.47, "rev-vdW-DF2": 0.46, "RPBE": 0.54, "ωB97M-V": 0.74}, {"member": "Si₀.₅Ge₀.₅(100)-(2×1), with one H on each dimer atom", "note": "Its own record lists a doubt.", "r²SCAN+rVV10": 0.49, "HSE06-D3(BJ)": 0.49, "rev-vdW-DF2": 0.44, "RPBE": 0.5, "ωB97M-V": 0.76}, {"member": "TiN(111), with a full layer of NH in the places of the next N", "note": "Its own record lists a doubt.", "r²SCAN+rVV10": 0.45, "rev-vdW-DF2": 0.57, "RPBE": 1.94}, {"member": "amorphous HfO₂ with 6.7 OH per nm²", "note": "A path with no barrier was found."}, {"member": "amorphous Ta₂O₅ with 4.7 OH per nm²", "note": "Its own record lists a doubt. It lies at whichever site of one amorphous patch its own search chose, so a difference from another member can be that of their sites.", "r²SCAN+rVV10": 0.03, "HSE06-D3(BJ)": 0.08, "rev-vdW-DF2": 0.05, "RPBE": 0.14, "ωB97M-V": 0.06}, {"member": "chlorinated α-Al₂O₃(0001), with 5.1 terminal Cl and 5.1 bridging OH per nm²", "note": "Its own record lists a doubt. Its barrier is out of a deeper well, in which a bond has already changed.", "r²SCAN+rVV10": 3.55, "HSE06-D3(BJ)": 3.63, "rev-vdW-DF2": 3.48, "RPBE": 5.02, "ωB97M-V": 3.48}, {"member": "hydroxylated anatase TiO₂(001), with 4.7 terminal OH per nm²", "note": "A path with no barrier was found."}, {"member": "hydroxylated bixbyite In₂O₃(111), with 3.4 bridging OH per nm²", "note": "Its own record lists a doubt. DFT also found a path with no barrier, whose end or products lie higher.", "r²SCAN+rVV10": 0.06, "HSE06-D3(BJ)": 0.09, "rev-vdW-DF2": 0.05, "RPBE": 0.25}, {"member": "hydroxylated hexagonal La₂O₃(0001), with 10.0 OH per nm²", "note": "Its own record lists a doubt. Its largest rise ends at a product far above its lowest.", "r²SCAN+rVV10": 0.07, "HSE06-D3(BJ)": 0.08, "rev-vdW-DF2": 0.02, "RPBE": -0.04, "ωB97M-V": 0.15}, {"member": "hydroxylated monoclinic HfO₂(-111), with 2.3 terminal OH and 2.3 bridging OH per nm²", "note": "Its own record lists a doubt. DFT also found a path with no barrier, whose end or products lie higher.", "r²SCAN+rVV10": 0.04, "HSE06-D3(BJ)": 0.06, "rev-vdW-DF2": 0.03, "RPBE": 0.05, "ωB97M-V": 0.11}, {"member": "hydroxylated monoclinic HfO₂(-111), with 2.3 terminal OH, 2.3 bridging OH and 2.3 H₂O per nm²", "note": "Its own record lists a doubt.", "r²SCAN+rVV10": 0.14, "HSE06-D3(BJ)": 0.2, "rev-vdW-DF2": 0.04, "RPBE": 0.04, "ωB97M-V": 0.23}, {"member": "hydroxylated monoclinic ZrO₂(-111), with 2.3 terminal OH, 2.3 bridging OH and 2.3 H₂O per nm²", "note": "Its own record lists a doubt.", "r²SCAN+rVV10": 0.01, "HSE06-D3(BJ)": 0.03, "rev-vdW-DF2": 0.01, "RPBE": 0.05, "ωB97M-V": 0.03}, {"member": "hydroxylated monoclinic ZrO₂(-111), with 4.5 bridging OH per nm²", "note": "Its value was withheld."}, {"member": "hydroxylated monoclinic ZrO₂(001), with 7.5 bridging OH per nm²", "note": "A path with no barrier was found."}, {"member": "hydroxylated wurtzite ZnO(0001), with 5.6 bridging OH per nm²", "note": "Other bonds changed too, so its value isn't this step's."}, {"member": "hydroxylated wurtzite ZnO(10-10), with 3.0 terminal OH, 3.0 bridging OH and 3.0 H₂O per nm²", "note": "Its own record lists a doubt. Its path starts with one bond already parted, for which no saddle was located.", "r²SCAN+rVV10": 0.19, "HSE06-D3(BJ)": 0.22, "rev-vdW-DF2": 0.22, "RPBE": 0.32}, {"member": "hydroxylated α-Al₂O₃(0001), with 15.3 bridging OH per nm²", "note": "No saddle was found, and the barrier is unknown."}, {"member": "hydroxylated β-Ga₂O₃(010), with 5.8 terminal OH and 5.8 bridging OH per nm²", "note": "Other bonds changed too, so its value isn't this step's."}, {"member": "α-cristobalite SiO₂(101) with 4.9 NH₂ per nm²", "r²SCAN+rVV10": 0.44, "HSE06-D3(BJ)": 0.46, "rev-vdW-DF2": 0.45, "RPBE": 0.56, "ωB97M-V": 0.57}, {"member": "α-cristobalite SiO₂(101) with 4.9 single silanols per nm²", "note": "A path with no barrier was found."}, {"member": "β-Si₃N₄(0001) with 6.0 NH₂ and 6.0 NH per nm²", "r²SCAN+rVV10": 0.69, "HSE06-D3(BJ)": 0.7, "rev-vdW-DF2": 0.74, "RPBE": 1.28, "ωB97M-V": 0.81}], "agreement": {"margin": 0.03, "all methods but RPBE": {"on_each_member's_sign": {"agree": 10, "disagree": 0, "too_close_to_tell": 4}, "on_each_pair's_order": {"agree": 69, "disagree": 2, "too_close_to_tell": 20}}, "all methods": {"on_each_member's_sign": {"agree": 10, "disagree": 1, "too_close_to_tell": 3}, "on_each_pair's_order": {"agree": 64, "disagree": 12, "too_close_to_tell": 15}}, "rev-vdW-DF2 against r²SCAN+rVV10": {"on_each_member's_sign": {"agree": 10, "disagree": 0, "too_close_to_tell": 4}, "on_each_pair's_order": {"agree": 70, "disagree": 2, "too_close_to_tell": 19}, "mean_difference": -0.0107, "mean_absolute_difference_as_percent_of_the_mean_size": 8.9, "mean_absolute_difference_in_changes_between_members_as_percent_of_their_mean_size": 9.4}, "HSE06-D3(BJ) against r²SCAN+rVV10": {"on_each_member's_sign": {"agree": 11, "disagree": 0, "too_close_to_tell": 2}, "on_each_pair's_order": {"agree": 66, "disagree": 0, "too_close_to_tell": 12}, "mean_difference": 0.0308, "mean_absolute_difference_as_percent_of_the_mean_size": 6.5, "mean_absolute_difference_in_changes_between_members_as_percent_of_their_mean_size": 4.5}, "ωB97M-V against r²SCAN+rVV10": {"on_each_member's_sign": {"agree": 9, "disagree": 0, "too_close_to_tell": 2}, "on_each_pair's_order": {"agree": 50, "disagree": 0, "too_close_to_tell": 5}, "mean_difference": 0.115, "mean_absolute_difference_as_percent_of_the_mean_size": 22.8, "mean_absolute_difference_in_changes_between_members_as_percent_of_their_mean_size": 15.6}, "RPBE against r²SCAN+rVV10": {"on_each_member's_sign": {"agree": 11, "disagree": 1, "too_close_to_tell": 2}, "on_each_pair's_order": {"agree": 66, "disagree": 10, "too_close_to_tell": 15}, "mean_difference": 0.275, "mean_absolute_difference_as_percent_of_the_mean_size": 66.7, "mean_absolute_difference_in_changes_between_members_as_percent_of_their_mean_size": 74.8}}}, {"quantity": "the largest rise on the whole way from the reactants to the products, any desorption included, in eV", "methods_and_checks": [{"for": ["Ge(100)-(2×1), with one H on each dimer atom", "Si(100)-(2×1), with one H on each dimer atom", "Si₀.₅Ge₀.₅(100)-(2×1), with one H on each dimer atom"], "about": "Plane-wave PAW DFT on slabs in the DFT code, with no zero-point terms. A learned potential proposed the structures, r²SCAN+rVV10 converged them, and any other method is a single point on those. This sort of step hasn't been checked against measurements. Where 17 of our saddles' energies from the gas were set against experiments, mostly for small molecules on silicon and metals, r²SCAN+rVV10 was off by 0.38 eV on average (70% of their mean size), and too low in 16. On the same structures the error was 0.30 eV (55%) in rev-vdW-DF2, 0.28 eV (51%) in RPBE. RPBE has no dispersion term, so can put a state that dispersion binds, as it does a large adsorbed molecule, far too high. The methods' agreement is therefore also counted without it."}, {"for": ["Ge(100)-(2×1), with one OH and one H on each dimer, and every OH on the same side of the row"], "about": "Plane-wave PAW DFT on slabs in the DFT code, with no zero-point terms. A learned potential proposed the structures, r²SCAN+rVV10 converged them, and any other method is a single point on those. This sort of step missed our check against measurements. Against 4 measured apparent activation energies, of silanes with silica's OH and of water with Al–CH₃, with zero-point terms added, r²SCAN+rVV10 was off by 0.27 eV on average (31% of their mean size), and too low in 2. On the same structures the error was 0.26 eV (30%) in HSE06-D3(BJ), 0.28 eV (33%) in rev-vdW-DF2, 0.48 eV (56%) in RPBE. Of 5 differences over 0.3 eV between those cases, r²SCAN+rVV10 had the right sign in 3, and was off by 0.45 eV (55%) on average. One reference was measured in supercritical CO₂, and one is our slope through two measured rates. No barrier of a metal precursor, or on a nitride, was checked. As a rough test of energies, one molecule's ligand exchanges in r²SCAN+rVV10 released this share of a whole cycle's measured heat, which includes the film's condensation: 72% for Al₂O₃. RPBE has no dispersion term, so can put a state that dispersion binds, as it does a large adsorbed molecule, far too high. The methods' agreement is therefore also counted without it. A value “on a cluster” is a hybrid's on the slab, corrected to the named method on a cluster that is cut from it, and so isn't independent of that hybrid's."}, {"for": ["TiN(111), with a full layer of NH in the places of the next N", "amorphous HfO₂ with 6.7 OH per nm²", "amorphous Ta₂O₅ with 4.7 OH per nm²", "chlorinated α-Al₂O₃(0001), with 5.1 terminal Cl and 5.1 bridging OH per nm²", "hydroxylated anatase TiO₂(001), with 4.7 terminal OH per nm²", "hydroxylated bixbyite In₂O₃(111), with 3.4 bridging OH per nm²", "hydroxylated hexagonal La₂O₃(0001), with 10.0 OH per nm²", "hydroxylated monoclinic HfO₂(-111), with 2.3 terminal OH and 2.3 bridging OH per nm²", "hydroxylated monoclinic HfO₂(-111), with 2.3 terminal OH, 2.3 bridging OH and 2.3 H₂O per nm²", "hydroxylated monoclinic ZrO₂(-111), with 2.3 terminal OH, 2.3 bridging OH and 2.3 H₂O per nm²", "hydroxylated monoclinic ZrO₂(-111), with 4.5 bridging OH per nm²", "hydroxylated monoclinic ZrO₂(001), with 7.5 bridging OH per nm²", "hydroxylated wurtzite ZnO(0001), with 5.6 bridging OH per nm²", "hydroxylated wurtzite ZnO(10-10), with 3.0 terminal OH, 3.0 bridging OH and 3.0 H₂O per nm²", "hydroxylated α-Al₂O₃(0001), with 15.3 bridging OH per nm²", "hydroxylated β-Ga₂O₃(010), with 5.8 terminal OH and 5.8 bridging OH per nm²", "α-cristobalite SiO₂(101) with 4.9 NH₂ per nm²", "α-cristobalite SiO₂(101) with 4.9 single silanols per nm²", "β-Si₃N₄(0001) with 6.0 NH₂ and 6.0 NH per nm²"], "about": "Plane-wave PAW DFT on slabs in the DFT code, with no zero-point terms. A learned potential proposed the structures, r²SCAN+rVV10 converged them, and any other method is a single point on those. This sort of step missed our check against measurements. Against 4 measured apparent activation energies, of silanes with silica's OH and of water with Al–CH₃, with zero-point terms added, r²SCAN+rVV10 was off by 0.27 eV on average (31% of their mean size), and too low in 2. On the same structures the error was 0.26 eV (30%) in HSE06-D3(BJ), 0.28 eV (33%) in rev-vdW-DF2, 0.48 eV (56%) in RPBE. Of 5 differences over 0.3 eV between those cases, r²SCAN+rVV10 had the right sign in 3, and was off by 0.45 eV (55%) on average. One reference was measured in supercritical CO₂, and one is our slope through two measured rates. No barrier of a metal precursor, or on a nitride, was checked. As a rough test of energies, one molecule's ligand exchanges in r²SCAN+rVV10 released this share of a whole cycle's measured heat, which includes the film's condensation: 72% for Al₂O₃. RPBE has no dispersion term, so can put a state that dispersion binds, as it does a large adsorbed molecule, far too high. The methods' agreement is therefore also counted without it."}], "members": [{"member": "Ge(100)-(2×1), with one H on each dimer atom", "r²SCAN+rVV10": 0.52, "HSE06-D3(BJ)": 0.42, "rev-vdW-DF2": 0.44, "RPBE": 0.77, "ωB97M-V": 0.51}, {"member": "Ge(100)-(2×1), with one OH and one H on each dimer, and every OH on the same side of the row", "note": "A path with no barrier was found. The rise from the adsorbed complex is unknown."}, {"member": "Si(100)-(2×1), with one H on each dimer atom", "r²SCAN+rVV10": 0.52, "HSE06-D3(BJ)": 0.47, "rev-vdW-DF2": 0.46, "RPBE": 1.05, "ωB97M-V": 0.74}, {"member": "Si₀.₅Ge₀.₅(100)-(2×1), with one H on each dimer atom", "note": "Its own record lists a doubt.", "r²SCAN+rVV10": 0.49, "HSE06-D3(BJ)": 0.49, "rev-vdW-DF2": 0.44, "RPBE": 1.08, "ωB97M-V": 0.76}, {"member": "TiN(111), with a full layer of NH in the places of the next N", "note": "Its own record lists a doubt.", "r²SCAN+rVV10": 0.45, "rev-vdW-DF2": 0.57, "RPBE": 2.74}, {"member": "amorphous HfO₂ with 6.7 OH per nm²", "note": "A path with no barrier was found. The rise from the adsorbed complex is unknown."}, {"member": "amorphous Ta₂O₅ with 4.7 OH per nm²", "note": "Its own record lists a doubt. It lies at whichever site of one amorphous patch its own search chose, so a difference from another member can be that of their sites.", "r²SCAN+rVV10": 0.41, "HSE06-D3(BJ)": 0.32, "rev-vdW-DF2": 0.35, "RPBE": 0.47, "ωB97M-V": 0.47}, {"member": "chlorinated α-Al₂O₃(0001), with 5.1 terminal Cl and 5.1 bridging OH per nm²", "note": "Its own record lists a doubt. Its barrier is out of a deeper well, in which a bond has already changed.", "r²SCAN+rVV10": 3.55, "HSE06-D3(BJ)": 3.63, "rev-vdW-DF2": 3.48, "RPBE": 5.02, "ωB97M-V": 3.48}, {"member": "hydroxylated anatase TiO₂(001), with 4.7 terminal OH per nm²", "note": "Other bonds changed too, so its value isn't this step's."}, {"member": "hydroxylated bixbyite In₂O₃(111), with 3.4 bridging OH per nm²", "note": "Its own record lists a doubt. DFT also found a path with no barrier, whose end or products lie higher.", "r²SCAN+rVV10": 0.77, "HSE06-D3(BJ)": 0.71, "rev-vdW-DF2": 0.7, "RPBE": 0.65}, {"member": "hydroxylated hexagonal La₂O₃(0001), with 10.0 OH per nm²", "note": "Its own record says why its value may be off, so it's left out here."}, {"member": "hydroxylated monoclinic HfO₂(-111), with 2.3 terminal OH and 2.3 bridging OH per nm²", "note": "Its own record lists a doubt. DFT also found a path with no barrier, whose end or products lie higher.", "r²SCAN+rVV10": 0.04, "HSE06-D3(BJ)": 0.06, "rev-vdW-DF2": 0.03, "RPBE": 0.89, "ωB97M-V": 0.11}, {"member": "hydroxylated monoclinic HfO₂(-111), with 2.3 terminal OH, 2.3 bridging OH and 2.3 H₂O per nm²", "note": "Its own record lists a doubt.", "r²SCAN+rVV10": 0.14, "HSE06-D3(BJ)": 0.2, "rev-vdW-DF2": 0.04, "RPBE": 2.03, "ωB97M-V": 0.23}, {"member": "hydroxylated monoclinic ZrO₂(-111), with 2.3 terminal OH, 2.3 bridging OH and 2.3 H₂O per nm²", "note": "Its own record lists a doubt.", "r²SCAN+rVV10": 0.01, "HSE06-D3(BJ)": 0.03, "rev-vdW-DF2": 0.01, "RPBE": 1.33, "ωB97M-V": 0.03}, {"member": "hydroxylated monoclinic ZrO₂(-111), with 4.5 bridging OH per nm²", "note": "Its own record lists a doubt. Its largest rise ends at a product far above its lowest.", "r²SCAN+rVV10": 0.73, "HSE06-D3(BJ)": 0.64, "rev-vdW-DF2": 0.59, "RPBE": 1.14, "ωB97M-V": 0.78}, {"member": "hydroxylated monoclinic ZrO₂(001), with 7.5 bridging OH per nm²", "note": "A path with no barrier was found. The rise from the adsorbed complex is unknown."}, {"member": "hydroxylated wurtzite ZnO(0001), with 5.6 bridging OH per nm²", "note": "Its own record lists a doubt.", "r²SCAN+rVV10": 0.36, "HSE06-D3(BJ)": 0.32, "rev-vdW-DF2": 0.35, "RPBE": 0.22}, {"member": "hydroxylated wurtzite ZnO(10-10), with 3.0 terminal OH, 3.0 bridging OH and 3.0 H₂O per nm²", "note": "Its own record lists a doubt. Its path starts with one bond already parted, for which no saddle was located.", "r²SCAN+rVV10": 0.24, "HSE06-D3(BJ)": 0.22, "rev-vdW-DF2": 0.22, "RPBE": 0.81}, {"member": "hydroxylated α-Al₂O₃(0001), with 15.3 bridging OH per nm²", "note": "No saddle was found, and the barrier is unknown."}, {"member": "hydroxylated β-Ga₂O₃(010), with 5.8 terminal OH and 5.8 bridging OH per nm²", "note": "Other bonds changed too, so its value isn't this step's."}, {"member": "α-cristobalite SiO₂(101) with 4.9 NH₂ per nm²", "r²SCAN+rVV10": 1.04, "HSE06-D3(BJ)": 0.95, "rev-vdW-DF2": 0.93, "RPBE": 1.21, "ωB97M-V": 1.1}, {"member": "α-cristobalite SiO₂(101) with 4.9 single silanols per nm²", "note": "A path with no barrier was found. The rise from the adsorbed complex is unknown."}, {"member": "β-Si₃N₄(0001) with 6.0 NH₂ and 6.0 NH per nm²", "r²SCAN+rVV10": 0.69, "HSE06-D3(BJ)": 0.7, "rev-vdW-DF2": 0.74, "RPBE": 1.84, "ωB97M-V": 0.81}], "agreement": {"margin": 0.03, "all methods but RPBE": {"on_each_member's_sign": {"agree": 13, "disagree": 0, "too_close_to_tell": 2}, "on_each_pair's_order": {"agree": 90, "disagree": 5, "too_close_to_tell": 10}}, "all methods": {"on_each_member's_sign": {"agree": 13, "disagree": 0, "too_close_to_tell": 2}, "on_each_pair's_order": {"agree": 55, "disagree": 43, "too_close_to_tell": 7}}, "rev-vdW-DF2 against r²SCAN+rVV10": {"on_each_member's_sign": {"agree": 13, "disagree": 0, "too_close_to_tell": 2}, "on_each_pair's_order": {"agree": 92, "disagree": 5, "too_close_to_tell": 8}, "mean_difference": -0.0407, "mean_absolute_difference_as_percent_of_the_mean_size": 9.5, "mean_absolute_difference_in_changes_between_members_as_percent_of_their_mean_size": 10.4}, "HSE06-D3(BJ) against r²SCAN+rVV10": {"on_each_member's_sign": {"agree": 13, "disagree": 0, "too_close_to_tell": 1}, "on_each_pair's_order": {"agree": 83, "disagree": 1, "too_close_to_tell": 7}, "mean_difference": -0.025, "mean_absolute_difference_as_percent_of_the_mean_size": 7.7, "mean_absolute_difference_in_changes_between_members_as_percent_of_their_mean_size": 9.2}, "ωB97M-V against r²SCAN+rVV10": {"on_each_member's_sign": {"agree": 10, "disagree": 0, "too_close_to_tell": 1}, "on_each_pair's_order": {"agree": 49, "disagree": 0, "too_close_to_tell": 6}, "mean_difference": 0.08, "mean_absolute_difference_as_percent_of_the_mean_size": 12.8, "mean_absolute_difference_in_changes_between_members_as_percent_of_their_mean_size": 12.5}, "RPBE against r²SCAN+rVV10": {"on_each_member's_sign": {"agree": 14, "disagree": 0, "too_close_to_tell": 1}, "on_each_pair's_order": {"agree": 59, "disagree": 42, "too_close_to_tell": 4}, "mean_difference": 0.753, "mean_absolute_difference_as_percent_of_the_mean_size": 118.6, "mean_absolute_difference_in_changes_between_members_as_percent_of_their_mean_size": 119.3}}}, {"quantity": "the saddle's energy from the gas, in eV", "methods_and_checks": [{"for": ["Ge(100)-(2×1), with one H on each dimer atom", "Si(100)-(2×1), with one H on each dimer atom", "Si₀.₅Ge₀.₅(100)-(2×1), with one H on each dimer atom"], "about": "Plane-wave PAW DFT on slabs in the DFT code, with no zero-point terms. A learned potential proposed the structures, r²SCAN+rVV10 converged them, and any other method is a single point on those. This sort of step hasn't been checked against measurements. Where 17 of our saddles' energies from the gas were set against experiments, mostly for small molecules on silicon and metals, r²SCAN+rVV10 was off by 0.38 eV on average (70% of their mean size), and too low in 16. On the same structures the error was 0.30 eV (55%) in rev-vdW-DF2, 0.28 eV (51%) in RPBE. RPBE has no dispersion term, so can put a state that dispersion binds, as it does a large adsorbed molecule, far too high. The methods' agreement is therefore also counted without it."}, {"for": ["Ge(100)-(2×1), with one OH and one H on each dimer, and every OH on the same side of the row"], "about": "Plane-wave PAW DFT on slabs in the DFT code, with no zero-point terms. A learned potential proposed the structures, r²SCAN+rVV10 converged them, and any other method is a single point on those. This sort of step missed our check against measurements. Against 4 measured apparent activation energies, of silanes with silica's OH and of water with Al–CH₃, with zero-point terms added, r²SCAN+rVV10 was off by 0.27 eV on average (31% of their mean size), and too low in 2. On the same structures the error was 0.26 eV (30%) in HSE06-D3(BJ), 0.28 eV (33%) in rev-vdW-DF2, 0.48 eV (56%) in RPBE. Of 5 differences over 0.3 eV between those cases, r²SCAN+rVV10 had the right sign in 3, and was off by 0.45 eV (55%) on average. One reference was measured in supercritical CO₂, and one is our slope through two measured rates. No barrier of a metal precursor, or on a nitride, was checked. As a rough test of energies, one molecule's ligand exchanges in r²SCAN+rVV10 released this share of a whole cycle's measured heat, which includes the film's condensation: 72% for Al₂O₃. RPBE has no dispersion term, so can put a state that dispersion binds, as it does a large adsorbed molecule, far too high. The methods' agreement is therefore also counted without it. A value “on a cluster” is a hybrid's on the slab, corrected to the named method on a cluster that is cut from it, and so isn't independent of that hybrid's."}, {"for": ["TiN(111), with a full layer of NH in the places of the next N", "amorphous HfO₂ with 6.7 OH per nm²", "amorphous Ta₂O₅ with 4.7 OH per nm²", "chlorinated α-Al₂O₃(0001), with 5.1 terminal Cl and 5.1 bridging OH per nm²", "hydroxylated anatase TiO₂(001), with 4.7 terminal OH per nm²", "hydroxylated bixbyite In₂O₃(111), with 3.4 bridging OH per nm²", "hydroxylated hexagonal La₂O₃(0001), with 10.0 OH per nm²", "hydroxylated monoclinic HfO₂(-111), with 2.3 terminal OH and 2.3 bridging OH per nm²", "hydroxylated monoclinic HfO₂(-111), with 2.3 terminal OH, 2.3 bridging OH and 2.3 H₂O per nm²", "hydroxylated monoclinic ZrO₂(-111), with 2.3 terminal OH, 2.3 bridging OH and 2.3 H₂O per nm²", "hydroxylated monoclinic ZrO₂(-111), with 4.5 bridging OH per nm²", "hydroxylated monoclinic ZrO₂(001), with 7.5 bridging OH per nm²", "hydroxylated wurtzite ZnO(0001), with 5.6 bridging OH per nm²", "hydroxylated wurtzite ZnO(10-10), with 3.0 terminal OH, 3.0 bridging OH and 3.0 H₂O per nm²", "hydroxylated α-Al₂O₃(0001), with 15.3 bridging OH per nm²", "hydroxylated β-Ga₂O₃(010), with 5.8 terminal OH and 5.8 bridging OH per nm²", "α-cristobalite SiO₂(101) with 4.9 NH₂ per nm²", "α-cristobalite SiO₂(101) with 4.9 single silanols per nm²", "β-Si₃N₄(0001) with 6.0 NH₂ and 6.0 NH per nm²"], "about": "Plane-wave PAW DFT on slabs in the DFT code, with no zero-point terms. A learned potential proposed the structures, r²SCAN+rVV10 converged them, and any other method is a single point on those. This sort of step missed our check against measurements. Against 4 measured apparent activation energies, of silanes with silica's OH and of water with Al–CH₃, with zero-point terms added, r²SCAN+rVV10 was off by 0.27 eV on average (31% of their mean size), and too low in 2. On the same structures the error was 0.26 eV (30%) in HSE06-D3(BJ), 0.28 eV (33%) in rev-vdW-DF2, 0.48 eV (56%) in RPBE. Of 5 differences over 0.3 eV between those cases, r²SCAN+rVV10 had the right sign in 3, and was off by 0.45 eV (55%) on average. One reference was measured in supercritical CO₂, and one is our slope through two measured rates. No barrier of a metal precursor, or on a nitride, was checked. As a rough test of energies, one molecule's ligand exchanges in r²SCAN+rVV10 released this share of a whole cycle's measured heat, which includes the film's condensation: 72% for Al₂O₃. RPBE has no dispersion term, so can put a state that dispersion binds, as it does a large adsorbed molecule, far too high. The methods' agreement is therefore also counted without it."}], "members": [{"member": "Ge(100)-(2×1), with one H on each dimer atom", "r²SCAN+rVV10": -0.46, "HSE06-D3(BJ)": -0.56, "rev-vdW-DF2": -0.44, "RPBE": 0.77, "ωB97M-V": -0.31}, {"member": "Ge(100)-(2×1), with one OH and one H on each dimer, and every OH on the same side of the row", "note": "A path with no barrier was found."}, {"member": "Si(100)-(2×1), with one H on each dimer atom", "r²SCAN+rVV10": -0.19, "HSE06-D3(BJ)": -0.33, "rev-vdW-DF2": -0.17, "RPBE": 1.05, "ωB97M-V": -0.06}, {"member": "Si₀.₅Ge₀.₅(100)-(2×1), with one H on each dimer atom", "note": "Its own record lists a doubt.", "r²SCAN+rVV10": -0.2, "HSE06-D3(BJ)": -0.34, "rev-vdW-DF2": -0.18, "RPBE": 1.04, "ωB97M-V": -0.06}, {"member": "TiN(111), with a full layer of NH in the places of the next N", "note": "Its own record lists a doubt.", "r²SCAN+rVV10": -0.53, "rev-vdW-DF2": -0.26, "RPBE": 2.74}, {"member": "amorphous HfO₂ with 6.7 OH per nm²", "note": "A path with no barrier was found."}, {"member": "amorphous Ta₂O₅ with 4.7 OH per nm²", "note": "Its own record lists a doubt. It lies at whichever site of one amorphous patch its own search chose, so a difference from another member can be that of their sites.", "r²SCAN+rVV10": -1.63, "HSE06-D3(BJ)": -1.63, "rev-vdW-DF2": -1.37, "RPBE": 0.47, "ωB97M-V": -1.55}, {"member": "chlorinated α-Al₂O₃(0001), with 5.1 terminal Cl and 5.1 bridging OH per nm²", "note": "Its own record lists a doubt. Its barrier is out of a deeper well, in which a bond has already changed.", "r²SCAN+rVV10": 0.9, "HSE06-D3(BJ)": 0.97, "rev-vdW-DF2": 1.05, "RPBE": 3.72, "ωB97M-V": 0.73}, {"member": "hydroxylated anatase TiO₂(001), with 4.7 terminal OH per nm²", "note": "A path with no barrier was found."}, {"member": "hydroxylated bixbyite In₂O₃(111), with 3.4 bridging OH per nm²", "note": "Its own record lists a doubt. DFT also found a path with no barrier, whose end or products lie higher.", "r²SCAN+rVV10": -2.22, "HSE06-D3(BJ)": -2.23, "rev-vdW-DF2": -1.75, "RPBE": 0.65}, {"member": "hydroxylated hexagonal La₂O₃(0001), with 10.0 OH per nm²", "note": "Its own record lists a doubt. Its largest rise ends at a product far above its lowest.", "r²SCAN+rVV10": -2.1, "HSE06-D3(BJ)": -2.27, "rev-vdW-DF2": -1.7, "RPBE": 0.71, "ωB97M-V": -2.06}, {"member": "hydroxylated monoclinic HfO₂(-111), with 2.3 terminal OH and 2.3 bridging OH per nm²", "note": "Its own record lists a doubt. DFT also found a path with no barrier, whose end or products lie higher.", "r²SCAN+rVV10": -3.18, "HSE06-D3(BJ)": -3.18, "rev-vdW-DF2": -2.48, "RPBE": 0.89, "ωB97M-V": -3.3}, {"member": "hydroxylated monoclinic HfO₂(-111), with 2.3 terminal OH, 2.3 bridging OH and 2.3 H₂O per nm²", "note": "Its own record lists a doubt.", "r²SCAN+rVV10": -1.64, "HSE06-D3(BJ)": -1.61, "rev-vdW-DF2": -1.12, "RPBE": 1.41, "ωB97M-V": -1.66}, {"member": "hydroxylated monoclinic ZrO₂(-111), with 2.3 terminal OH, 2.3 bridging OH and 2.3 H₂O per nm²", "note": "Its own record lists a doubt.", "r²SCAN+rVV10": -1.65, "HSE06-D3(BJ)": -1.65, "rev-vdW-DF2": -1.16, "RPBE": 1.33, "ωB97M-V": -1.67}, {"member": "hydroxylated monoclinic ZrO₂(-111), with 4.5 bridging OH per nm²", "note": "Its value was withheld."}, {"member": "hydroxylated monoclinic ZrO₂(001), with 7.5 bridging OH per nm²", "note": "A path with no barrier was found."}, {"member": "hydroxylated wurtzite ZnO(0001), with 5.6 bridging OH per nm²", "note": "Its own record lists a doubt.", "r²SCAN+rVV10": -2.72, "HSE06-D3(BJ)": -2.79, "rev-vdW-DF2": -2.3, "RPBE": -0.01}, {"member": "hydroxylated wurtzite ZnO(10-10), with 3.0 terminal OH, 3.0 bridging OH and 3.0 H₂O per nm²", "note": "Its own record lists a doubt. Its path starts with one bond already parted, for which no saddle was located.", "r²SCAN+rVV10": -1.49, "HSE06-D3(BJ)": -1.34, "rev-vdW-DF2": -1.13, "RPBE": 0.81}, {"member": "hydroxylated α-Al₂O₃(0001), with 15.3 bridging OH per nm²", "note": "No saddle was found, and the barrier is unknown."}, {"member": "hydroxylated β-Ga₂O₃(010), with 5.8 terminal OH and 5.8 bridging OH per nm²", "note": "Its own record lists a doubt. Its largest rise ends at a product far above its lowest.", "r²SCAN+rVV10": -1.77, "HSE06-D3(BJ)": -1.65, "rev-vdW-DF2": -1.42, "RPBE": 1.02, "ωB97M-V": -1.83}, {"member": "α-cristobalite SiO₂(101) with 4.9 NH₂ per nm²", "r²SCAN+rVV10": -0.53, "HSE06-D3(BJ)": -0.57, "rev-vdW-DF2": -0.37, "RPBE": 1.21, "ωB97M-V": -0.44}, {"member": "α-cristobalite SiO₂(101) with 4.9 single silanols per nm²", "note": "A path with no barrier was found."}, {"member": "β-Si₃N₄(0001) with 6.0 NH₂ and 6.0 NH per nm²", "r²SCAN+rVV10": -0.24, "HSE06-D3(BJ)": -0.27, "rev-vdW-DF2": -0.04, "RPBE": 1.84, "ωB97M-V": -0.17}], "agreement": {"margin": 0.03, "all methods but RPBE": {"on_each_member's_sign": {"agree": 16, "disagree": 0}, "on_each_pair's_order": {"agree": 106, "disagree": 7, "too_close_to_tell": 7}}, "all methods": {"on_each_member's_sign": {"agree": 1, "disagree": 14, "too_close_to_tell": 1}, "on_each_pair's_order": {"agree": 80, "disagree": 34, "too_close_to_tell": 6}}, "rev-vdW-DF2 against r²SCAN+rVV10": {"on_each_member's_sign": {"agree": 16, "disagree": 0}, "on_each_pair's_order": {"agree": 109, "disagree": 4, "too_close_to_tell": 7}, "mean_difference": 0.301, "mean_absolute_difference_as_percent_of_the_mean_size": 22.4, "mean_absolute_difference_in_changes_between_members_as_percent_of_their_mean_size": 18.5}, "HSE06-D3(BJ) against r²SCAN+rVV10": {"on_each_member's_sign": {"agree": 15, "disagree": 0}, "on_each_pair's_order": {"agree": 95, "disagree": 3, "too_close_to_tell": 7}, "mean_difference": -0.022, "mean_absolute_difference_as_percent_of_the_mean_size": 5.1, "mean_absolute_difference_in_changes_between_members_as_percent_of_their_mean_size": 8.4}, "ωB97M-V against r²SCAN+rVV10": {"on_each_member's_sign": {"agree": 12, "disagree": 0}, "on_each_pair's_order": {"agree": 62, "disagree": 0, "too_close_to_tell": 4}, "mean_difference": 0.0258, "mean_absolute_difference_as_percent_of_the_mean_size": 7.5, "mean_absolute_difference_in_changes_between_members_as_percent_of_their_mean_size": 9.5}, "RPBE against r²SCAN+rVV10": {"on_each_member's_sign": {"agree": 1, "disagree": 14, "too_close_to_tell": 1}, "on_each_pair's_order": {"agree": 82, "disagree": 31, "too_close_to_tell": 7}, "mean_difference": 2.46, "mean_absolute_difference_as_percent_of_the_mean_size": 183.2, "mean_absolute_difference_in_changes_between_members_as_percent_of_their_mean_size": 73.2}}}, {"quantity": "the adsorption energy, in eV", "methods_and_checks": [{"for": ["Ge(100)-(2×1), with one H on each dimer atom", "Si(100)-(2×1), with one H on each dimer atom", "Si₀.₅Ge₀.₅(100)-(2×1), with one H on each dimer atom"], "about": "Plane-wave PAW DFT on slabs in the DFT code, with no zero-point terms. A learned potential proposed the structures, r²SCAN+rVV10 converged them, and any other method is a single point on those. This sort of step hasn't been checked against measurements. Where 17 of our saddles' energies from the gas were set against experiments, mostly for small molecules on silicon and metals, r²SCAN+rVV10 was off by 0.38 eV on average (70% of their mean size), and too low in 16. On the same structures the error was 0.30 eV (55%) in rev-vdW-DF2, 0.28 eV (51%) in RPBE. RPBE has no dispersion term, so can put a state that dispersion binds, as it does a large adsorbed molecule, far too high. The methods' agreement is therefore also counted without it."}, {"for": ["Ge(100)-(2×1), with one OH and one H on each dimer, and every OH on the same side of the row"], "about": "Plane-wave PAW DFT on slabs in the DFT code, with no zero-point terms. A learned potential proposed the structures, r²SCAN+rVV10 converged them, and any other method is a single point on those. This sort of step missed our check against measurements. Against 4 measured apparent activation energies, of silanes with silica's OH and of water with Al–CH₃, with zero-point terms added, r²SCAN+rVV10 was off by 0.27 eV on average (31% of their mean size), and too low in 2. On the same structures the error was 0.26 eV (30%) in HSE06-D3(BJ), 0.28 eV (33%) in rev-vdW-DF2, 0.48 eV (56%) in RPBE. Of 5 differences over 0.3 eV between those cases, r²SCAN+rVV10 had the right sign in 3, and was off by 0.45 eV (55%) on average. One reference was measured in supercritical CO₂, and one is our slope through two measured rates. No barrier of a metal precursor, or on a nitride, was checked. As a rough test of energies, one molecule's ligand exchanges in r²SCAN+rVV10 released this share of a whole cycle's measured heat, which includes the film's condensation: 72% for Al₂O₃. RPBE has no dispersion term, so can put a state that dispersion binds, as it does a large adsorbed molecule, far too high. The methods' agreement is therefore also counted without it. A value “on a cluster” is a hybrid's on the slab, corrected to the named method on a cluster that is cut from it, and so isn't independent of that hybrid's."}, {"for": ["TiN(111), with a full layer of NH in the places of the next N", "amorphous HfO₂ with 6.7 OH per nm²", "amorphous Ta₂O₅ with 4.7 OH per nm²", "chlorinated α-Al₂O₃(0001), with 5.1 terminal Cl and 5.1 bridging OH per nm²", "hydroxylated bixbyite In₂O₃(111), with 3.4 bridging OH per nm²", "hydroxylated hexagonal La₂O₃(0001), with 10.0 OH per nm²", "hydroxylated monoclinic HfO₂(-111), with 2.3 terminal OH and 2.3 bridging OH per nm²", "hydroxylated monoclinic HfO₂(-111), with 2.3 terminal OH, 2.3 bridging OH and 2.3 H₂O per nm²", "hydroxylated monoclinic ZrO₂(-111), with 2.3 terminal OH, 2.3 bridging OH and 2.3 H₂O per nm²", "hydroxylated monoclinic ZrO₂(-111), with 4.5 bridging OH per nm²", "hydroxylated monoclinic ZrO₂(001), with 7.5 bridging OH per nm²", "hydroxylated α-Al₂O₃(0001), with 15.3 bridging OH per nm²", "α-cristobalite SiO₂(101) with 4.9 NH₂ per nm²", "α-cristobalite SiO₂(101) with 4.9 single silanols per nm²", "β-Si₃N₄(0001) with 6.0 NH₂ and 6.0 NH per nm²"], "about": "Plane-wave PAW DFT on slabs in the DFT code, with no zero-point terms. A learned potential proposed the structures, r²SCAN+rVV10 converged them, and any other method is a single point on those. This sort of step missed our check against measurements. Against 4 measured apparent activation energies, of silanes with silica's OH and of water with Al–CH₃, with zero-point terms added, r²SCAN+rVV10 was off by 0.27 eV on average (31% of their mean size), and too low in 2. On the same structures the error was 0.26 eV (30%) in HSE06-D3(BJ), 0.28 eV (33%) in rev-vdW-DF2, 0.48 eV (56%) in RPBE. Of 5 differences over 0.3 eV between those cases, r²SCAN+rVV10 had the right sign in 3, and was off by 0.45 eV (55%) on average. One reference was measured in supercritical CO₂, and one is our slope through two measured rates. No barrier of a metal precursor, or on a nitride, was checked. As a rough test of energies, one molecule's ligand exchanges in r²SCAN+rVV10 released this share of a whole cycle's measured heat, which includes the film's condensation: 72% for Al₂O₃. RPBE has no dispersion term, so can put a state that dispersion binds, as it does a large adsorbed molecule, far too high. The methods' agreement is therefore also counted without it."}], "members": [{"member": "Ge(100)-(2×1), with one H on each dimer atom", "r²SCAN+rVV10": -0.7, "HSE06-D3(BJ)": -0.88, "rev-vdW-DF2": -0.6, "RPBE": 0.68, "ωB97M-V": -0.82}, {"member": "Ge(100)-(2×1), with one OH and one H on each dimer, and every OH on the same side of the row", "r²SCAN+rVV10": -1.35, "HSE06-D3(BJ)": -1.36, "rev-vdW-DF2": -1.16, "RPBE": 0.62, "ωB97M-V on a cluster": -1.39}, {"member": "Si(100)-(2×1), with one H on each dimer atom", "r²SCAN+rVV10": -0.67, "HSE06-D3(BJ)": -0.81, "rev-vdW-DF2": -0.63, "RPBE": 0.52, "ωB97M-V": -0.8}, {"member": "Si₀.₅Ge₀.₅(100)-(2×1), with one H on each dimer atom", "note": "Its own record lists a doubt.", "r²SCAN+rVV10": -0.69, "HSE06-D3(BJ)": -0.83, "rev-vdW-DF2": -0.62, "RPBE": 0.53, "ωB97M-V": -0.82}, {"member": "TiN(111), with a full layer of NH in the places of the next N", "note": "Its own record lists a doubt.", "r²SCAN+rVV10": -0.98, "rev-vdW-DF2": -0.83, "RPBE": 0.8}, {"member": "amorphous HfO₂ with 6.7 OH per nm²", "note": "In its adsorbed state a bond of the surface's own has already changed. It lies at whichever site of one amorphous patch its own search chose, so a difference from another member can be that of their sites.", "r²SCAN+rVV10": -2.2, "HSE06-D3(BJ)": -2.2, "rev-vdW-DF2": -1.86, "RPBE": -0.1, "ωB97M-V": -2.25}, {"member": "amorphous Ta₂O₅ with 4.7 OH per nm²", "note": "Its own record lists a doubt. It lies at whichever site of one amorphous patch its own search chose, so a difference from another member can be that of their sites.", "r²SCAN+rVV10": -1.66, "HSE06-D3(BJ)": -1.71, "rev-vdW-DF2": -1.41, "RPBE": 0.33, "ωB97M-V": -1.61}, {"member": "chlorinated α-Al₂O₃(0001), with 5.1 terminal Cl and 5.1 bridging OH per nm²", "note": "Its own record lists a doubt. Its barrier is out of a deeper well, in which a bond has already changed.", "r²SCAN+rVV10": -1.34, "HSE06-D3(BJ)": -1.37, "rev-vdW-DF2": -1.04, "RPBE": 1.42, "ωB97M-V": -1.48}, {"member": "hydroxylated bixbyite In₂O₃(111), with 3.4 bridging OH per nm²", "note": "Its own record lists a doubt. In its adsorbed state a bond of the surface's own has already changed.", "r²SCAN+rVV10": -2.28, "HSE06-D3(BJ)": -2.33, "rev-vdW-DF2": -1.8, "RPBE": 0.4}, {"member": "hydroxylated hexagonal La₂O₃(0001), with 10.0 OH per nm²", "note": "Its own record lists a doubt. Its largest rise ends at a product far above its lowest.", "r²SCAN+rVV10": -2.16, "HSE06-D3(BJ)": -2.35, "rev-vdW-DF2": -1.72, "RPBE": 0.75, "ωB97M-V": -2.21}, {"member": "hydroxylated monoclinic HfO₂(-111), with 2.3 terminal OH and 2.3 bridging OH per nm²", "note": "Its own record lists a doubt.", "r²SCAN+rVV10": -3.22, "HSE06-D3(BJ)": -3.23, "rev-vdW-DF2": -2.51, "RPBE": 0.83, "ωB97M-V": -3.41}, {"member": "hydroxylated monoclinic HfO₂(-111), with 2.3 terminal OH, 2.3 bridging OH and 2.3 H₂O per nm²", "note": "Its own record lists a doubt.", "r²SCAN+rVV10": -1.79, "HSE06-D3(BJ)": -1.81, "rev-vdW-DF2": -1.16, "RPBE": 2.03, "ωB97M-V": -1.89}, {"member": "hydroxylated monoclinic ZrO₂(-111), with 2.3 terminal OH, 2.3 bridging OH and 2.3 H₂O per nm²", "note": "Its own record lists a doubt. In its adsorbed state a bond of the surface's own has already changed.", "r²SCAN+rVV10": -1.66, "HSE06-D3(BJ)": -1.68, "rev-vdW-DF2": -1.18, "RPBE": 1.28, "ωB97M-V": -1.71}, {"member": "hydroxylated monoclinic ZrO₂(-111), with 4.5 bridging OH per nm²", "note": "Its own record lists a doubt. In its adsorbed state a bond of the surface's own has already changed. Its largest rise ends at a product far above its lowest.", "r²SCAN+rVV10": -3.07, "HSE06-D3(BJ)": -3.25, "rev-vdW-DF2": -2.44, "RPBE": 0.74, "ωB97M-V": -3.32}, {"member": "hydroxylated monoclinic ZrO₂(001), with 7.5 bridging OH per nm²", "note": "Its own record lists a doubt.", "r²SCAN+rVV10": -2.35, "HSE06-D3(BJ)": -2.49, "rev-vdW-DF2": -1.75, "RPBE": 1.6, "ωB97M-V": -2.67}, {"member": "hydroxylated α-Al₂O₃(0001), with 15.3 bridging OH per nm²", "note": "Its own record lists a doubt.", "r²SCAN+rVV10": -1.37, "HSE06-D3(BJ)": -1.45, "rev-vdW-DF2": -1.12, "RPBE": 1.25, "ωB97M-V": -1.4}, {"member": "α-cristobalite SiO₂(101) with 4.9 NH₂ per nm²", "r²SCAN+rVV10": -0.98, "HSE06-D3(BJ)": -1.03, "rev-vdW-DF2": -0.82, "RPBE": 0.66, "ωB97M-V": -1.02}, {"member": "α-cristobalite SiO₂(101) with 4.9 single silanols per nm²", "r²SCAN+rVV10": -1.12, "HSE06-D3(BJ)": -1.15, "rev-vdW-DF2": -0.97, "RPBE": 0.24, "ωB97M-V": -1.03}, {"member": "β-Si₃N₄(0001) with 6.0 NH₂ and 6.0 NH per nm²", "r²SCAN+rVV10": -0.94, "HSE06-D3(BJ)": -0.98, "rev-vdW-DF2": -0.78, "RPBE": 0.56, "ωB97M-V": -0.98}], "agreement": {"margin": 0.03, "all methods but RPBE and ωB97M-V on a cluster": {"on_each_member's_sign": {"agree": 19, "disagree": 0}, "on_each_pair's_order": {"agree": 151, "disagree": 8, "too_close_to_tell": 12}}, "all methods": {"on_each_member's_sign": {"agree": 1, "disagree": 18}, "on_each_pair's_order": {"agree": 60, "disagree": 101, "too_close_to_tell": 10}}, "rev-vdW-DF2 against r²SCAN+rVV10": {"on_each_member's_sign": {"agree": 19, "disagree": 0}, "on_each_pair's_order": {"agree": 155, "disagree": 4, "too_close_to_tell": 12}, "mean_difference": 0.323, "mean_absolute_difference_as_percent_of_the_mean_size": 20.1, "mean_absolute_difference_in_changes_between_members_as_percent_of_their_mean_size": 27.9}, "HSE06-D3(BJ) against r²SCAN+rVV10": {"on_each_member's_sign": {"agree": 18, "disagree": 0}, "on_each_pair's_order": {"agree": 143, "disagree": 1, "too_close_to_tell": 9}, "mean_difference": -0.0756, "mean_absolute_difference_as_percent_of_the_mean_size": 4.6, "mean_absolute_difference_in_changes_between_members_as_percent_of_their_mean_size": 8.4}, "ωB97M-V against r²SCAN+rVV10": {"on_each_member's_sign": {"agree": 16, "disagree": 0}, "on_each_pair's_order": {"agree": 114, "disagree": 0, "too_close_to_tell": 6}, "mean_difference": -0.0937, "mean_absolute_difference_as_percent_of_the_mean_size": 6.9, "mean_absolute_difference_in_changes_between_members_as_percent_of_their_mean_size": 12.6}, "RPBE against r²SCAN+rVV10": {"on_each_member's_sign": {"agree": 1, "disagree": 18}, "on_each_pair's_order": {"agree": 63, "disagree": 95, "too_close_to_tell": 13}, "mean_difference": 2.4, "mean_absolute_difference_as_percent_of_the_mean_size": 149.6, "mean_absolute_difference_in_changes_between_members_as_percent_of_their_mean_size": 128.3}}}, {"quantity": "the reaction energy, in eV", "methods_and_checks": [{"for": ["Ge(100)-(2×1), with one H on each dimer atom", "Si(100)-(2×1), with one H on each dimer atom", "Si₀.₅Ge₀.₅(100)-(2×1), with one H on each dimer atom"], "about": "Plane-wave PAW DFT on slabs in the DFT code, with no zero-point terms. A learned potential proposed the structures, r²SCAN+rVV10 converged them, and any other method is a single point on those. This sort of step hasn't been checked against measurements. Where 17 of our saddles' energies from the gas were set against experiments, mostly for small molecules on silicon and metals, r²SCAN+rVV10 was off by 0.38 eV on average (70% of their mean size), and too low in 16. On the same structures the error was 0.30 eV (55%) in rev-vdW-DF2, 0.28 eV (51%) in RPBE. RPBE has no dispersion term, so can put a state that dispersion binds, as it does a large adsorbed molecule, far too high. The methods' agreement is therefore also counted without it."}, {"for": ["Ge(100)-(2×1), with one OH and one H on each dimer, and every OH on the same side of the row"], "about": "Plane-wave PAW DFT on slabs in the DFT code, with no zero-point terms. A learned potential proposed the structures, r²SCAN+rVV10 converged them, and any other method is a single point on those. This sort of step missed our check against measurements. Against 4 measured apparent activation energies, of silanes with silica's OH and of water with Al–CH₃, with zero-point terms added, r²SCAN+rVV10 was off by 0.27 eV on average (31% of their mean size), and too low in 2. On the same structures the error was 0.26 eV (30%) in HSE06-D3(BJ), 0.28 eV (33%) in rev-vdW-DF2, 0.48 eV (56%) in RPBE. Of 5 differences over 0.3 eV between those cases, r²SCAN+rVV10 had the right sign in 3, and was off by 0.45 eV (55%) on average. One reference was measured in supercritical CO₂, and one is our slope through two measured rates. No barrier of a metal precursor, or on a nitride, was checked. As a rough test of energies, one molecule's ligand exchanges in r²SCAN+rVV10 released this share of a whole cycle's measured heat, which includes the film's condensation: 72% for Al₂O₃. RPBE has no dispersion term, so can put a state that dispersion binds, as it does a large adsorbed molecule, far too high. The methods' agreement is therefore also counted without it. A value “on a cluster” is a hybrid's on the slab, corrected to the named method on a cluster that is cut from it, and so isn't independent of that hybrid's."}, {"for": ["TiN(111), with a full layer of NH in the places of the next N", "amorphous HfO₂ with 6.7 OH per nm²", "amorphous Ta₂O₅ with 4.7 OH per nm²", "chlorinated α-Al₂O₃(0001), with 5.1 terminal Cl and 5.1 bridging OH per nm²", "hydroxylated anatase TiO₂(001), with 4.7 terminal OH per nm²", "hydroxylated bixbyite In₂O₃(111), with 3.4 bridging OH per nm²", "hydroxylated hexagonal La₂O₃(0001), with 10.0 OH per nm²", "hydroxylated monoclinic HfO₂(-111), with 2.3 terminal OH and 2.3 bridging OH per nm²", "hydroxylated monoclinic HfO₂(-111), with 2.3 terminal OH, 2.3 bridging OH and 2.3 H₂O per nm²", "hydroxylated monoclinic ZrO₂(-111), with 2.3 terminal OH, 2.3 bridging OH and 2.3 H₂O per nm²", "hydroxylated monoclinic ZrO₂(-111), with 4.5 bridging OH per nm²", "hydroxylated monoclinic ZrO₂(001), with 7.5 bridging OH per nm²", "hydroxylated wurtzite ZnO(0001), with 5.6 bridging OH per nm²", "hydroxylated wurtzite ZnO(10-10), with 3.0 terminal OH, 3.0 bridging OH and 3.0 H₂O per nm²", "hydroxylated α-Al₂O₃(0001), with 15.3 bridging OH per nm²", "hydroxylated β-Ga₂O₃(010), with 5.8 terminal OH and 5.8 bridging OH per nm²", "α-cristobalite SiO₂(101) with 4.9 NH₂ per nm²", "α-cristobalite SiO₂(101) with 4.9 single silanols per nm²", "β-Si₃N₄(0001) with 6.0 NH₂ and 6.0 NH per nm²"], "about": "Plane-wave PAW DFT on slabs in the DFT code, with no zero-point terms. A learned potential proposed the structures, r²SCAN+rVV10 converged them, and any other method is a single point on those. This sort of step missed our check against measurements. Against 4 measured apparent activation energies, of silanes with silica's OH and of water with Al–CH₃, with zero-point terms added, r²SCAN+rVV10 was off by 0.27 eV on average (31% of their mean size), and too low in 2. On the same structures the error was 0.26 eV (30%) in HSE06-D3(BJ), 0.28 eV (33%) in rev-vdW-DF2, 0.48 eV (56%) in RPBE. Of 5 differences over 0.3 eV between those cases, r²SCAN+rVV10 had the right sign in 3, and was off by 0.45 eV (55%) on average. One reference was measured in supercritical CO₂, and one is our slope through two measured rates. No barrier of a metal precursor, or on a nitride, was checked. As a rough test of energies, one molecule's ligand exchanges in r²SCAN+rVV10 released this share of a whole cycle's measured heat, which includes the film's condensation: 72% for Al₂O₃. RPBE has no dispersion term, so can put a state that dispersion binds, as it does a large adsorbed molecule, far too high. The methods' agreement is therefore also counted without it."}], "members": [{"member": "Ge(100)-(2×1), with one H on each dimer atom", "r²SCAN+rVV10": -0.55, "HSE06-D3(BJ)": -0.81, "rev-vdW-DF2": -0.53, "RPBE": 0.18, "ωB97M-V": -0.58}, {"member": "Ge(100)-(2×1), with one OH and one H on each dimer, and every OH on the same side of the row", "r²SCAN+rVV10": -1.5, "HSE06-D3(BJ)": -1.63, "rev-vdW-DF2": -1.4, "RPBE": -0.73}, {"member": "Si(100)-(2×1), with one H on each dimer atom", "r²SCAN+rVV10": -0.23, "HSE06-D3(BJ)": -0.52, "rev-vdW-DF2": -0.21, "RPBE": 0.58, "ωB97M-V": -0.31}, {"member": "Si₀.₅Ge₀.₅(100)-(2×1), with one H on each dimer atom", "note": "Its own record lists a doubt.", "r²SCAN+rVV10": -0.26, "HSE06-D3(BJ)": -0.55, "rev-vdW-DF2": -0.24, "RPBE": 0.56, "ωB97M-V": -0.32}, {"member": "TiN(111), with a full layer of NH in the places of the next N", "note": "Its own record lists a doubt.", "r²SCAN+rVV10": -1.51, "rev-vdW-DF2": -1.27, "RPBE": 0.58}, {"member": "amorphous HfO₂ with 6.7 OH per nm²", "note": "In RPBE another of its products lies lower. It lies at whichever site of one amorphous patch its own search chose, so a difference from another member can be that of their sites.", "r²SCAN+rVV10": -2.35, "HSE06-D3(BJ)": -2.54, "rev-vdW-DF2": -2.0, "RPBE": -0.26, "ωB97M-V": -2.5}, {"member": "amorphous Ta₂O₅ with 4.7 OH per nm²", "note": "Its own record lists a doubt. It lies at whichever site of one amorphous patch its own search chose, so a difference from another member can be that of their sites.", "r²SCAN+rVV10": -1.78, "HSE06-D3(BJ)": -1.88, "rev-vdW-DF2": -1.56, "RPBE": -0.58, "ωB97M-V": -1.74}, {"member": "chlorinated α-Al₂O₃(0001), with 5.1 terminal Cl and 5.1 bridging OH per nm²", "note": "Its own record lists a doubt. Its barrier is out of a deeper well, in which a bond has already changed.", "r²SCAN+rVV10": -1.06, "HSE06-D3(BJ)": -1.19, "rev-vdW-DF2": -0.74, "RPBE": 1.81, "ωB97M-V": -1.25}, {"member": "hydroxylated anatase TiO₂(001), with 4.7 terminal OH per nm²", "note": "Its own record lists a doubt.", "r²SCAN+rVV10": -2.17, "HSE06-D3(BJ)": -2.0, "rev-vdW-DF2": -1.54, "RPBE": 1.0}, {"member": "hydroxylated bixbyite In₂O₃(111), with 3.4 bridging OH per nm²", "note": "Its own record lists a doubt.", "r²SCAN+rVV10": -1.95, "HSE06-D3(BJ)": -1.98, "rev-vdW-DF2": -1.52, "RPBE": 0.33}, {"member": "hydroxylated hexagonal La₂O₃(0001), with 10.0 OH per nm²", "note": "Its own record lists a doubt. Its largest rise ends at a product far above its lowest.", "r²SCAN+rVV10": -2.39, "HSE06-D3(BJ)": -2.62, "rev-vdW-DF2": -2.02, "RPBE": -0.54, "ωB97M-V": -2.52}, {"member": "hydroxylated monoclinic HfO₂(-111), with 2.3 terminal OH and 2.3 bridging OH per nm²", "note": "Its own record lists a doubt.", "r²SCAN+rVV10": -3.56, "HSE06-D3(BJ)": -3.72, "rev-vdW-DF2": -3.0, "RPBE": -0.91, "ωB97M-V": -3.75}, {"member": "hydroxylated monoclinic HfO₂(-111), with 2.3 terminal OH, 2.3 bridging OH and 2.3 H₂O per nm²", "note": "Its own record lists a doubt.", "r²SCAN+rVV10": -2.94, "HSE06-D3(BJ)": -3.06, "rev-vdW-DF2": -2.41, "RPBE": -0.25, "ωB97M-V": -3.14}, {"member": "hydroxylated monoclinic ZrO₂(-111), with 2.3 terminal OH, 2.3 bridging OH and 2.3 H₂O per nm²", "note": "Its own record lists a doubt.", "r²SCAN+rVV10": -2.94, "HSE06-D3(BJ)": -3.15, "rev-vdW-DF2": -2.47, "RPBE": -0.34, "ωB97M-V": -3.18}, {"member": "hydroxylated monoclinic ZrO₂(-111), with 4.5 bridging OH per nm²", "note": "Its own record lists a doubt. Its largest rise ends at a product far above its lowest.", "r²SCAN+rVV10": -3.22, "HSE06-D3(BJ)": -3.55, "rev-vdW-DF2": -2.76, "RPBE": -0.88, "ωB97M-V": -3.42}, {"member": "hydroxylated monoclinic ZrO₂(001), with 7.5 bridging OH per nm²", "note": "Its own record lists a doubt.", "r²SCAN+rVV10": -2.8, "HSE06-D3(BJ)": -2.97, "rev-vdW-DF2": -2.37, "RPBE": -0.33, "ωB97M-V": -3.05}, {"member": "hydroxylated wurtzite ZnO(0001), with 5.6 bridging OH per nm²", "note": "Its own record lists a doubt.", "r²SCAN+rVV10": -3.11, "HSE06-D3(BJ)": -3.18, "rev-vdW-DF2": -2.69, "RPBE": -0.91}, {"member": "hydroxylated wurtzite ZnO(10-10), with 3.0 terminal OH, 3.0 bridging OH and 3.0 H₂O per nm²", "note": "Its own record lists a doubt.", "r²SCAN+rVV10": -1.75, "HSE06-D3(BJ)": -1.79, "rev-vdW-DF2": -1.46, "RPBE": -0.47}, {"member": "hydroxylated α-Al₂O₃(0001), with 15.3 bridging OH per nm²", "note": "Its own record lists a doubt.", "r²SCAN+rVV10": -2.11, "HSE06-D3(BJ)": -2.3, "rev-vdW-DF2": -1.88, "RPBE": -0.19, "ωB97M-V": -2.27}, {"member": "hydroxylated β-Ga₂O₃(010), with 5.8 terminal OH and 5.8 bridging OH per nm²", "note": "Its own record lists a doubt. Its largest rise ends at a product far above its lowest.", "r²SCAN+rVV10": -2.47, "HSE06-D3(BJ)": -2.39, "rev-vdW-DF2": -1.99, "RPBE": 0.07, "ωB97M-V": -2.63}, {"member": "α-cristobalite SiO₂(101) with 4.9 NH₂ per nm²", "r²SCAN+rVV10": -0.8, "HSE06-D3(BJ)": -0.87, "rev-vdW-DF2": -0.63, "RPBE": 0.31, "ωB97M-V": -0.86}, {"member": "α-cristobalite SiO₂(101) with 4.9 single silanols per nm²", "note": "In RPBE another of its products lies lower.", "r²SCAN+rVV10": -1.9, "HSE06-D3(BJ)": -1.94, "rev-vdW-DF2": -1.72, "RPBE": -0.79, "ωB97M-V": -1.94}, {"member": "β-Si₃N₄(0001) with 6.0 NH₂ and 6.0 NH per nm²", "r²SCAN+rVV10": -0.67, "HSE06-D3(BJ)": -0.76, "rev-vdW-DF2": -0.48, "RPBE": 0.69, "ωB97M-V": -0.8}], "agreement": {"margin": 0.03, "all methods but RPBE": {"on_each_member's_sign": {"agree": 23, "disagree": 0}, "on_each_pair's_order": {"agree": 238, "disagree": 7, "too_close_to_tell": 8}}, "all methods": {"on_each_member's_sign": {"agree": 13, "disagree": 10}, "on_each_pair's_order": {"agree": 175, "disagree": 64, "too_close_to_tell": 14}}, "rev-vdW-DF2 against r²SCAN+rVV10": {"on_each_member's_sign": {"agree": 23, "disagree": 0}, "on_each_pair's_order": {"agree": 239, "disagree": 5, "too_close_to_tell": 9}, "mean_difference": 0.31, "mean_absolute_difference_as_percent_of_the_mean_size": 16.2, "mean_absolute_difference_in_changes_between_members_as_percent_of_their_mean_size": 18.4}, "HSE06-D3(BJ) against r²SCAN+rVV10": {"on_each_member's_sign": {"agree": 22, "disagree": 0}, "on_each_pair's_order": {"agree": 222, "disagree": 4, "too_close_to_tell": 5}, "mean_difference": -0.131, "mean_absolute_difference_as_percent_of_the_mean_size": 8.0, "mean_absolute_difference_in_changes_between_members_as_percent_of_their_mean_size": 11.8}, "ωB97M-V against r²SCAN+rVV10": {"on_each_member's_sign": {"agree": 17, "disagree": 0}, "on_each_pair's_order": {"agree": 133, "disagree": 0, "too_close_to_tell": 3}, "mean_difference": -0.131, "mean_absolute_difference_as_percent_of_the_mean_size": 7.2, "mean_absolute_difference_in_changes_between_members_as_percent_of_their_mean_size": 7.3}, "RPBE against r²SCAN+rVV10": {"on_each_member's_sign": {"agree": 13, "disagree": 10}, "on_each_pair's_order": {"agree": 177, "disagree": 64, "too_close_to_tell": 12}, "mean_difference": 1.87, "mean_absolute_difference_as_percent_of_the_mean_size": 97.6, "mean_absolute_difference_in_changes_between_members_as_percent_of_their_mean_size": 78.2}}}]}